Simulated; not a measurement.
{"formula": "Pa2U2Se7", "space_group": "Imm2", "property": "band gap", "method": {"name": "HSE06, without phonons or spin–orbit coupling", "program": "dft", "known_error": "We have no test on such magnets, and in our tests on four magnetic dioxides of actinides HSE06 missed the measured gap by 0.3 eV on average."}, "notes": ["Whether the gap is direct is judged in the zone of the magnetic cell, which is twice as large as the crystal's primitive cell and folds its bands.", "HSE06 with spin–orbit coupling isn't set up here for magnets.", "Spin–orbit coupling, which is left out, splits a partly filled f shell, and may change this gap markedly.", "The remaining notes are on the crystal's structure and ground state.", "Few compounds of Pa have been made, so a missing competing phase is likelier than usual.", "A partly filled 5f shell has several states in r²SCAN, and a calculation can end in one that is up to 0.1 eV per atom above the lowest, with another gap and another ranking of the magnetic orders.", "The ground state's moments on protactinium and uranium are the spins alone, without the orbital moments that spin–orbit coupling brings. The real moments on protactinium and uranium, and their order, may be quite different, or they may vanish.", "r²SCAN puts the filled 5f levels of protactinium and uranium too high and the empty ones too low, which can close a gap.", "r²SCAN can give a metal moments that are too large, or that the real one lacks, and can choose the wrong order."], "caution": "Some of these results are doubtful; see the notes after them.", "structure": {"cell": {"a": 4.051, "b": 15.06, "c": 9.113}, "sites": [["Pa", "4d", 0, 0.243, 0], ["U", "2a", 0, 0, 0.2354], ["U", "2b", 0, 0.5, 0.191], ["Se", "2a", 0, 0, 0.9207], ["Se", "4d", 0, 0.1115, 0.514], ["Se", "4d", 0, 0.3166, 0.2998], ["Se", "4d", 0, 0.3575, 0.6859]], "relaxed_in": "r²SCAN", "starting_structure": "a calculated one from the Open Quantum Materials Database"}, "values": {"band_gap_eV": 0.22, "gap_type": "indirect", "least_direct_gap_eV": 0.27, "band_gap_with_spin_orbit_eV": null}, "ground_state": {"method": "r²SCAN", "program": "dft", "energy_above_hull_meV_per_atom": 14, "band_gap_eV": 0.0, "band_gap_with_spin_orbit_eV": 0.0, "magnetic_order": "antiferromagnetic"}, "notes_on_the_results": {"notes": ["HSE06's state is the lower of two that were found with the d or f orbitals filled differently, by 7 meV per atom.", "The remaining notes are on the crystal's structure and ground state.", "Spin–orbit coupling takes the ground state's density of states at the Fermi level from 0.23 to 0.30 per eV per atom."]}, "run_times": {"this_property": ["HSE06 single point with band energies, 3 runs (22 atoms, 36 k-points, bands at 7 k-points, spin-polarised): 72 min to 7.1 h each on 32 vCPUs (Intel Xeon), summing to 15 h.", "PBEsol+U single point, with its SCF unconverged, 2 runs (22 atoms, 12 k-points, spin-polarised): 12 to 19 min each on 4 vCPUs (Intel Xeon).", "PBEsol+U single point (22 atoms, 12 k-points, spin-polarised): 13 min on 16 vCPUs (Intel Xeon).", "PBEsol+U single point (22 atoms, 12 k-points, spin-polarised): 5.6 min on 4 vCPUs (Intel Xeon).", "PBEsol+U search for the lowest filling of the orbitals (22 atoms, 12 k-points, spin-polarised, light settings): 33 min on 16 vCPUs (Intel Xeon).", "Together these used 490 vCPU-hours."]}}